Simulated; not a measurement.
{"material": "Al on InAlP₂(110)", "family": "semiconductors under one contact", "design": {"semiconductor": "InAlP2", "face": "(110)", "contact": "Al"}, "name": "Al on InAlP₂(110)", "semiconductor": "InAlP2", "semiconductor_face": "(110)", "contact": "Al", "contact_structure": "fcc", "contact_space_group": "Fm-3m", "spin": "none, so any magnetic order is left out", "terminating_element": null, "segregated_element": null, "method": "Periodic cells of alternating semiconductor and contact, each with two interfaces and its own orientation of the contact, which takes the strain. The learned potential PET-MAD chose each cell's endings and arrangement. Our DFT code then relaxed all but the semiconductor's middle in r²SCAN (with that build's own PAW datasets, at 480 eV). That build's own runs of the bulk crystals set its energies and levels against tables of the crystals' lattices, energies of formation and HSE06 band edges. Those tables and the comparison with measurements were made beforehand, with older builds of our DFT code. A barrier joins r²SCAN's Fermi level to the bulk's HSE06 band edges through the electrostatic potential in that middle, with spin–orbit coupling in the valence edge. It and the interface energy are means of the cell's two interfaces. The interface energy is against the bulk semiconductor and the strained contact, whose strain energy is the learned potential's, at the chemical potentials given, which are in the middle of any range that is left free, and against the pure element for any added atoms. That with no reservoir has each cell at the potentials that favour it least, of those that the two crystals allow with the difference between the two mixed elements held as given. A relaxation has settled once its forces are under 0.12 eV/Å and the next step promises under 0.03 eV, or once they are under 0.35 eV/Å and two steps have gained under 0.03 eV.", "check_against_measurements": {"summary": "The calculated electron barriers were compared with 84 published values, for cleanly laid metals and a few silicides on 16 semiconductors, and their difference between two semiconductors under one contact was 0.42 eV off (root mean square), or 0.38 eV without two partly finished cases. Diamond, SiC, GaN and ZnO were then set aside, as their barriers had been 0.6 to 1.2 eV off in separate checks of changing the contact, and on the other eleven it was 0.30 eV off, against 0.58 eV for predicting none, with barriers that were 0.16 eV too low on average, and nearly 0.4 eV on ZnS, ZnTe and CdTe. The difference between two contacts on one III–V crystal was worse than predicting none, and so was that between two nitrides or other such compounds on Si or Ge. On Ge, counting a later comparison, six of the seven contacts that were calculated under 0.35 eV measure 0.49 to 0.60. The ordered alloys, InAs, GaSb, AlSb, AlP, BP, BAs, BeTe, CdSe, the polar faces of CdS, compound contacts on any of these but Si and Ge, hole barriers, interface energies and the effect of changing the face are unchecked.", "properties": {"electron barrier": {"bar": "missed, with an error in a change of 0.42 eV, against a bar of 0.40 and 1.50 for predicting no change, once two partly finished cases are counted", "least_change_taken_as_resolved": "0.45 eV"}}, "failed": {"a barrier's change between two contacts on one III–V crystal": "an error in a change of 0.22 eV, against a bar of 0.40 and 0.17 for predicting no change", "a barrier's change between two nitrides or other such compounds on Si or Ge": "an error in a change of 0.36 eV, against a bar of 0.40 and 0.26 for predicting no change"}}, "notes": ["every interface is clean and at 0 K; the search lets the outer 3 to 4 Å of each crystal mix, which for a reactive metal can take up most or all of the contact, as that may be only 11 Å thick", "the search is short and can miss the lowest arrangement, and the barriers have no image lowering or band bending", "the k-mesh is shifted to leave out the zone's centre, so states at a band's very edge aren't sampled; a negative barrier means that the Fermi level lies in the band, and its size is rough", "VASP supplied the band edges' small steps from the k-mesh to the true extrema, and the spin–orbit shift", "the two mixed elements' chemical potentials differ as the energies of formation of InP and AlP do, or as nearly as the contact allows", "InAlP₂ is an ordered crystal, which stands for the alloy with equal parts"], "electron_barrier_eV": 1.02, "hole_barrier_eV": 1.21, "hse06_band_gap_eV": 2.23, "interface_energy_J_per_m2": null, "interface_energy_with_no_reservoir_J_per_m2": null, "values_are": "means over the cells", "cells_without_a_result": 0, "barrier_standard_error_eV": 0.07, "barrier_standard_error_is": "from the 0.14 eV by which such a contact's cells usually scatter", "chemical_potentials_against_the_elements_eV": {"In": 0.0, "Al": 0.0, "P": -1.1}, "cells": [{"contact_face": "(110)", "contact_strains_percent": [0.8, 0.5], "area_angstrom2": 45.7, "formula": "Al47In10P28", "electron_barrier_eV": 0.97, "hole_barrier_eV": 1.27, "interface_energy_J_per_m2": null, "rough_electron_barriers_at_the_semiconductors_upper_and_lower_faces_from_the_field_in_its_middle_eV": [0.87, 1.06], "k_mesh": [4, 4, 1], "largest_force_eV_per_angstrom": 0.111, "relaxation_settled": true, "thickest_mixed_layer_angstrom": 0.0, "contact_atoms": 35, "contact_atoms_over_3.6_angstrom_from_the_semiconductors": 22, "structure_from_the_learned_potential": {"lattice_angstrom": [[4.012, 5.692, 0.0], [-4.012, 5.692, 0.0], [-2.166, -0.048, 38.636]], "species": ["Al", "Al", "Al", "Al", "Al", "Al", "Al", "Al", "P", "P", "Al", "Al", "Al", "Al", "P", "P", "P", "P", "Al", "Al", "In", "In", "P", "P", "Al", "P", "Al", "P", "In", "In", "P", "P", "Al", "P", "Al", "P", "In", "In", "P", "P", "Al", "P", "Al", "P", "In", "In", "P", "P", "Al", "P", "Al", "P", "P", "P", "In", "In", "Al", "Al", "P", "P", "P", "P", "Al", "Al", "Al", "Al", "Al", "Al", "Al", "Al", "Al", "Al", "Al", "Al", "Al", "Al", "Al", "Al", "Al", "Al", "Al", "Al", "Al", "Al", "Al"], "cartesian_positions_angstrom": [[-0.796, 3.208, -17.33], [-0.796, 8.889, -17.326], [3.212, 6.074, -17.294], [-0.802, 6.073, -17.269], [-2.872, 4.617, -16.018], [1.149, 4.617, -16.027], [1.296, 7.563, -15.96], [-2.728, 7.561, -15.966], [2.037, 7.0, -13.749], [-1.975, 7.003, -13.754], [0.056, 5.614, -13.797], [0.057, 11.308, -13.79], [2.01, 8.515, -11.933], [-2.002, 8.516, -11.935], [-0.0, 4.157, -11.892], [0.0, 9.848, -11.888], [2.013, 6.999, -10.1], [-2.0, 7.0, -10.101], [0.005, 5.668, -10.022], [0.006, 11.36, -10.02], [2.01, 8.522, -8.045], [-2.002, 8.522, -8.045], [0.005, 10.083, -8.011], [0.005, 4.392, -8.012], [-4.012, 5.692, -6.018], [-2.006, 6.986, -6.018], [0.0, 5.692, -6.018], [2.006, 6.986, -6.018], [2.006, 2.846, -4.012], [-2.006, 2.846, -4.012], [0.0, 10.09, -4.012], [0.0, 4.398, -4.012], [-4.012, 5.692, -2.006], [-2.006, 6.986, -2.006], [0.0, 5.692, -2.006], [2.006, 6.986, -2.006], [2.006, 2.846, -0.0], [-2.006, 2.846, -0.0], [0.0, 10.09, 0.0], [-0.0, 4.398, 0.0], [-4.012, 5.692, 2.006], [-2.006, 6.986, 2.006], [0.0, 5.692, 2.006], [2.006, 6.986, 2.006], [2.006, 2.846, 4.012], [-2.006, 2.846, 4.012], [0.0, 10.09, 4.012], [-0.0, 4.398, 4.012], [-4.012, 5.692, 6.018], [-2.006, 6.986, 6.018], [0.0, 5.692, 6.018], [2.006, 6.986, 6.018], [-0.0, 10.071, 8.001], [-0.007, 4.392, 8.017], [-2.015, 8.525, 8.038], [2.007, 8.514, 8.056], [-0.021, 11.357, 9.99], [-0.004, 5.669, 10.026], [-2.012, 6.988, 10.097], [1.99, 6.977, 10.112], [0.013, 9.842, 11.874], [-0.008, 4.169, 11.859], [2.046, 8.45, 11.98], [-2.095, 8.439, 12.009], [-2.982, 6.057, 13.088], [-0.813, 4.642, 14.11], [2.977, 7.39, 14.23], [3.053, 4.53, 14.301], [-0.991, 7.426, 14.344], [1.061, 8.87, 15.581], [1.039, 5.988, 15.578], [0.99, 3.148, 15.613], [-2.993, 5.971, 15.734], [3.023, 4.569, 17.113], [-0.986, 1.726, 17.033], [-0.988, 4.583, 17.054], [-0.972, 7.428, 17.084], [1.027, 6.002, 18.458], [1.032, 8.854, 18.463], [-2.986, 6.006, 18.53], [1.018, 3.157, 18.463], [-0.965, 7.424, 19.845], [3.025, 4.586, 19.874], [-0.976, 1.732, 19.823], [-0.975, 4.587, 19.854]]}, "structure_relaxed_in_r2scan": {"lattice_angstrom": [[4.012, 5.692, 0.0], [-4.012, 5.692, 0.0], [-2.168, 0.008, 38.403]], "species": ["Al", "Al", "Al", "Al", "Al", "Al", "Al", "Al", "P", "P", "Al", "Al", "Al", "Al", "P", "P", "P", "P", "Al", "Al", "In", "In", "P", "P", "Al", "P", "Al", "P", "In", "In", "P", "P", "Al", "P", "Al", "P", "In", "In", "P", "P", "Al", "P", "Al", "P", "In", "In", "P", "P", "Al", "P", "Al", "P", "P", "P", "In", "In", "Al", "Al", "P", "P", "P", "P", "Al", "Al", "Al", "Al", "Al", "Al", "Al", "Al", "Al", "Al", "Al", "Al", "Al", "Al", "Al", "Al", "Al", "Al", "Al", "Al", "Al", "Al", "Al"], "cartesian_positions_angstrom": [[-0.781, 3.162, -17.346], [-0.785, 8.832, -17.368], [3.188, 6.054, -17.328], [-0.815, 6.042, -17.3], [-2.886, 4.587, -16.03], [1.153, 4.578, -16.034], [1.311, 7.555, -15.958], [-2.709, 7.55, -15.954], [2.025, 7.013, -13.749], [-1.978, 7.004, -13.747], [0.048, 5.635, -13.79], [0.044, 11.337, -13.794], [2.0, 8.532, -11.933], [-2.006, 8.524, -11.929], [-0.003, 4.171, -11.895], [-0.009, 9.871, -11.899], [2.01, 7.014, -10.106], [-2.0, 7.01, -10.102], [0.006, 5.676, -10.027], [0.004, 11.37, -10.028], [2.009, 8.523, -8.047], [-2.002, 8.522, -8.046], [0.002, 10.092, -8.012], [0.004, 4.399, -8.012], [-4.012, 5.692, -6.018], [-2.006, 6.986, -6.018], [0.0, 5.692, -6.018], [2.006, 6.986, -6.018], [2.006, 2.846, -4.012], [-2.006, 2.846, -4.012], [0.0, 10.09, -4.012], [0.0, 4.398, -4.012], [-4.012, 5.692, -2.006], [-2.006, 6.986, -2.006], [0.0, 5.692, -2.006], [2.006, 6.986, -2.006], [2.006, 2.846, 0.0], [-2.006, 2.846, 0.0], [0.0, 10.09, 0.0], [0.0, 4.398, 0.0], [-4.012, 5.692, 2.006], [-2.006, 6.986, 2.006], [0.0, 5.692, 2.006], [2.006, 6.986, 2.006], [2.006, 2.846, 4.012], [-2.006, 2.846, 4.012], [0.0, 10.09, 4.012], [0.0, 4.398, 4.012], [-4.012, 5.692, 6.018], [-2.006, 6.986, 6.018], [0.0, 5.692, 6.018], [2.006, 6.986, 6.018], [0.007, 10.074, 8.003], [-0.009, 4.409, 8.028], [-2.018, 8.528, 8.058], [2.016, 8.507, 8.07], [-0.008, 11.356, 9.998], [-0.016, 5.689, 10.048], [-2.019, 7.031, 10.154], [2.002, 6.98, 10.134], [0.05, 9.827, 11.874], [-0.012, 4.205, 11.899], [2.088, 8.465, 11.985], [-2.1, 8.48, 12.082], [-3.018, 6.05, 13.096], [-0.822, 4.621, 14.165], [3.003, 7.376, 14.278], [3.07, 4.486, 14.32], [-0.961, 7.408, 14.372], [1.035, 8.859, 15.647], [1.048, 5.956, 15.64], [0.997, 3.118, 15.631], [-2.98, 5.929, 15.753], [3.033, 4.55, 17.046], [-0.978, 1.696, 17.021], [-0.972, 4.562, 17.002], [-0.98, 7.4, 17.044], [1.026, 5.992, 18.365], [1.03, 8.852, 18.376], [-2.979, 5.994, 18.425], [1.012, 3.127, 18.346], [-0.971, 7.42, 19.7], [3.026, 4.598, 19.686], [-0.969, 1.722, 19.707], [-0.982, 4.588, 19.682]]}}, {"contact_face": "(100)", "contact_strains_percent": [6.6, 0.8], "area_angstrom2": 68.5, "formula": "Al70In21P41", "electron_barrier_eV": 0.91, "hole_barrier_eV": 1.32, "interface_energy_J_per_m2": null, "k_mesh": [6, 2, 1], "largest_force_eV_per_angstrom": 0.072, "relaxation_settled": true, "thickest_mixed_layer_angstrom": 0.0, "contact_atoms": 51, "contact_atoms_over_3.6_angstrom_from_the_semiconductors": 20, "structure_from_the_learned_potential": {"lattice_angstrom": [[0.0, 5.692, 0.0], [-12.035, 0.0, 0.0], [-3.46, -2.216, 39.922]], "species": ["Al", "Al", "Al", "Al", "Al", "Al", "Al", "Al", "Al", "Al", "Al", "Al", "Al", "In", "In", "In", "Al", "P", "Al", "P", "P", "Al", "P", "P", "P", "Al", "Al", "Al", "In", "In", "In", "P", "P", "P", "Al", "P", "Al", "P", "Al", "P", "In", "In", "In", "P", "P", "P", "Al", "P", "Al", "P", "Al", "P", "In", "In", "In", "P", "P", "P", "Al", "P", "Al", "P", "Al", "P", "In", "In", "In", "P", "P", "P", "Al", "P", "Al", "P", "Al", "P", "P", "P", "P", "In", "In", "In", "Al", "Al", "Al", "P", "P", "P", "P", "Al", "P", "P", "Al", "Al", "P", "In", "Al", "Al", "In", "P", "In", "Al", "Al", "Al", "Al", "Al", "Al", "Al", "Al", "Al", "Al", "Al", "Al", "Al", "Al", "Al", "Al", "Al", "Al", "Al", "Al", "Al", "Al", "Al", "Al", "Al", "Al", "Al", "Al", "Al", "Al", "Al"], "cartesian_positions_angstrom": [[-0.881, 5.806, -16.201], [-3.892, 5.821, -16.227], [-0.879, 2.927, -16.158], [-3.91, 2.941, -16.191], [-6.85, 5.822, -16.163], [-9.862, 5.807, -16.111], [-6.864, 2.979, -16.141], [-9.861, 2.984, -16.088], [-2.436, 4.308, -14.338], [-5.42, 1.565, -14.278], [-8.278, 4.419, -14.254], [-11.536, 4.407, -14.253], [-5.237, 4.451, -14.238], [-2.444, 1.38, -14.0], [-11.353, 1.504, -13.966], [-8.286, 1.512, -13.879], [-5.987, 2.76, -11.957], [-4.024, 4.239, -11.977], [-1.998, 2.902, -11.82], [-8.017, 4.13, -11.852], [-11.989, 4.184, -11.847], [-10.019, 2.787, -11.798], [-6.01, 1.301, -10.098], [-2.013, 1.312, -10.076], [-10.012, 1.272, -10.024], [-4.022, 5.689, -10.067], [-8.003, 5.679, -10.026], [-12.032, 5.709, -10.012], [-6.003, 2.834, -8.042], [-2.014, 2.845, -8.02], [-10.021, 2.858, -8.014], [-4.01, 4.409, -8.043], [-0.005, 4.398, -8.022], [-8.004, 4.395, -8.021], [-8.024, 0.0, -6.018], [-10.03, 1.294, -6.018], [-4.012, 0.0, -6.018], [-6.018, 1.294, -6.018], [-12.035, 0.0, -6.018], [-2.006, 1.294, -6.018], [-10.03, 2.846, -4.012], [-6.018, 2.846, -4.012], [-2.006, 2.846, -4.012], [-8.024, 4.398, -4.012], [-4.012, 4.398, -4.012], [-12.035, 4.398, -4.012], [-8.024, 0.0, -2.006], [-10.03, 1.294, -2.006], [-4.012, 0.0, -2.006], [-6.018, 1.294, -2.006], [-12.035, 0.0, -2.006], [-2.006, 1.294, -2.006], [-10.03, 2.846, -0.0], [-6.018, 2.846, -0.0], [-2.006, 2.846, -0.0], [-8.024, 4.398, 0.0], [-4.012, 4.398, 0.0], [-12.035, 4.398, 0.0], [-8.024, 0.0, 2.006], [-10.03, 1.294, 2.006], [-4.012, 0.0, 2.006], [-6.018, 1.294, 2.006], [-12.035, 0.0, 2.006], [-2.006, 1.294, 2.006], [-10.03, 2.846, 4.012], [-6.018, 2.846, 4.012], [-2.006, 2.846, 4.012], [-8.024, 4.398, 4.012], [-4.012, 4.398, 4.012], [-12.035, 4.398, 4.012], [-8.024, 0.0, 6.018], [-10.03, 1.294, 6.018], [-4.012, 0.0, 6.018], [-6.018, 1.294, 6.018], [-12.035, 0.0, 6.018], [-2.006, 1.294, 6.018], [-3.998, 4.372, 7.98], [-8.038, 4.385, 8.011], [-0.008, 4.383, 8.015], [-6.028, 2.84, 8.023], [-10.039, 2.822, 8.047], [-1.998, 2.797, 8.086], [-4.012, 5.698, 9.935], [-8.049, 5.649, 10.02], [-12.032, 5.632, 10.032], [-6.039, 1.288, 10.061], [-10.039, 1.273, 10.1], [-1.995, 1.275, 10.197], [-4.03, 4.174, 11.707], [-6.013, 2.86, 11.818], [-12.03, 4.083, 11.86], [-8.056, 4.118, 11.876], [-10.043, 2.715, 11.963], [-2.056, 2.858, 11.982], [-10.097, 1.135, 13.817], [-3.222, 5.345, 13.896], [-11.934, 5.274, 13.915], [-8.28, 5.232, 13.991], [-6.011, 1.644, 14.149], [-2.383, 2.481, 14.388], [-10.185, 3.665, 15.631], [-1.077, 3.793, 15.928], [-4.262, 3.373, 15.974], [-1.329, 0.847, 15.95], [-7.178, 3.567, 16.038], [-4.453, 0.558, 16.23], [-10.339, 0.878, 16.23], [-7.338, 0.687, 16.312], [-8.864, 5.0, 18.052], [-5.846, 4.924, 18.093], [-2.749, 4.941, 17.899], [-11.845, 5.046, 18.029], [-8.822, 2.257, 18.003], [-5.808, 2.166, 18.12], [-2.828, 2.128, 17.977], [-11.952, 2.239, 17.936], [-7.35, 3.575, 19.994], [-4.249, 3.585, 19.959], [-1.338, 3.598, 19.949], [-10.398, 3.586, 19.909], [-7.357, 0.739, 19.919], [-4.249, 0.716, 19.92], [-1.314, 0.748, 19.913], [-10.37, 0.783, 19.894], [-5.803, 2.145, 21.838], [-2.793, 2.15, 21.893], [-11.864, 2.171, 21.851], [-8.866, 2.159, 21.852], [-5.829, 5.017, 21.812], [-2.78, 5.019, 21.886], [-11.837, 5.028, 21.869], [-8.884, 5.02, 21.792]]}, "structure_relaxed_in_r2scan": {"lattice_angstrom": [[0.0, 5.692, 0.0], [-12.035, 0.0, 0.0], [-3.462, -2.197, 39.794]], "species": ["Al", "Al", "Al", "Al", "Al", "Al", "Al", "Al", "Al", "Al", "Al", "Al", "Al", "In", "In", "In", "Al", "P", "Al", "P", "P", "Al", "P", "P", "P", "Al", "Al", "Al", "In", "In", "In", "P", "P", "P", "Al", "P", "Al", "P", "Al", "P", "In", "In", "In", "P", "P", "P", "Al", "P", "Al", "P", "Al", "P", "In", "In", "In", "P", "P", "P", "Al", "P", "Al", "P", "Al", "P", "In", "In", "In", "P", "P", "P", "Al", "P", "Al", "P", "Al", "P", "P", "P", "P", "In", "In", "In", "Al", "Al", "Al", "P", "P", "P", "P", "Al", "P", "P", "Al", "Al", "P", "In", "Al", "Al", "In", "P", "In", "Al", "Al", "Al", "Al", "Al", "Al", "Al", "Al", "Al", "Al", "Al", "Al", "Al", "Al", "Al", "Al", "Al", "Al", "Al", "Al", "Al", "Al", "Al", "Al", "Al", "Al", "Al", "Al", "Al", "Al", "Al"], "cartesian_positions_angstrom": [[-0.854, 5.804, -16.196], [-3.898, 5.824, -16.216], [-0.858, 2.918, -16.14], [-3.906, 2.944, -16.189], [-6.838, 5.826, -16.166], [-9.847, 5.803, -16.103], [-6.86, 2.965, -16.148], [-9.846, 2.988, -16.062], [-2.448, 4.324, -14.368], [-5.381, 1.582, -14.296], [-8.219, 4.419, -14.236], [-11.574, 4.412, -14.233], [-5.213, 4.433, -14.236], [-2.432, 1.419, -14.03], [-11.342, 1.499, -14.006], [-8.263, 1.5, -13.946], [-5.975, 2.759, -11.962], [-4.039, 4.255, -11.917], [-2.038, 2.89, -11.811], [-8.04, 4.077, -11.859], [-12.02, 4.154, -11.84], [-10.06, 2.748, -11.827], [-6.026, 1.302, -10.104], [-2.02, 1.318, -10.06], [-10.022, 1.258, -10.036], [-4.029, 5.698, -10.036], [-8.013, 5.658, -10.04], [-12.046, 5.696, -10.015], [-6.014, 2.83, -8.054], [-2.014, 2.848, -8.024], [-10.025, 2.845, -8.035], [-4.018, 4.405, -8.022], [-0.006, 4.395, -8.012], [-8.013, 4.393, -8.017], [-8.024, 0.0, -6.018], [-10.03, 1.294, -6.018], [-4.012, 0.0, -6.018], [-6.018, 1.294, -6.018], [-12.035, 0.0, -6.018], [-2.006, 1.294, -6.018], [-10.03, 2.846, -4.012], [-6.018, 2.846, -4.012], [-2.006, 2.846, -4.012], [-8.024, 4.398, -4.012], [-4.012, 4.398, -4.012], [-12.035, 4.398, -4.012], [-8.024, 0.0, -2.006], [-10.03, 1.294, -2.006], [-4.012, 0.0, -2.006], [-6.018, 1.294, -2.006], [-12.035, 0.0, -2.006], [-2.006, 1.294, -2.006], [-10.03, 2.846, 0.0], [-6.018, 2.846, 0.0], [-2.006, 2.846, 0.0], [-8.024, 4.398, 0.0], [-4.012, 4.398, 0.0], [-12.035, 4.398, 0.0], [-8.024, 0.0, 2.006], [-10.03, 1.294, 2.006], [-4.012, 0.0, 2.006], [-6.018, 1.294, 2.006], [-12.035, 0.0, 2.006], [-2.006, 1.294, 2.006], [-10.03, 2.846, 4.012], [-6.018, 2.846, 4.012], [-2.006, 2.846, 4.012], [-8.024, 4.398, 4.012], [-4.012, 4.398, 4.012], [-12.035, 4.398, 4.012], [-8.024, 0.0, 6.018], [-10.03, 1.294, 6.018], [-4.012, 0.0, 6.018], [-6.018, 1.294, 6.018], [-12.035, 0.0, 6.018], [-2.006, 1.294, 6.018], [-4.004, 4.376, 7.982], [-8.036, 4.389, 8.012], [-0.007, 4.385, 8.015], [-6.031, 2.835, 8.04], [-10.037, 2.82, 8.059], [-1.998, 2.803, 8.094], [-4.013, 5.696, 9.956], [-8.048, 5.646, 10.037], [-12.032, 5.632, 10.044], [-6.039, 1.292, 10.076], [-10.042, 1.279, 10.106], [-1.993, 1.283, 10.194], [-4.02, 4.163, 11.718], [-6.016, 2.85, 11.855], [-12.031, 4.093, 11.877], [-8.054, 4.132, 11.9], [-10.038, 2.736, 11.97], [-2.045, 2.858, 11.994], [-10.103, 1.145, 13.808], [-3.311, 5.316, 13.947], [-11.899, 5.256, 13.949], [-8.292, 5.242, 14.021], [-5.993, 1.67, 14.21], [-2.405, 2.488, 14.392], [-10.192, 3.638, 15.654], [-1.109, 3.758, 15.963], [-4.298, 3.396, 16.055], [-1.335, 0.832, 15.942], [-7.202, 3.566, 16.089], [-4.448, 0.602, 16.283], [-10.355, 0.846, 16.198], [-7.313, 0.671, 16.327], [-8.859, 5.015, 18.055], [-5.808, 4.93, 18.096], [-2.742, 4.961, 17.949], [-11.854, 5.044, 17.993], [-8.846, 2.252, 18.014], [-5.8, 2.174, 18.148], [-2.785, 2.153, 18.009], [-11.944, 2.235, 17.923], [-7.323, 3.573, 19.963], [-4.245, 3.579, 19.966], [-1.322, 3.577, 19.924], [-10.4, 3.59, 19.889], [-7.335, 0.74, 19.909], [-4.256, 0.723, 19.917], [-1.306, 0.749, 19.884], [-10.368, 0.778, 19.845], [-5.799, 2.141, 21.784], [-2.785, 2.142, 21.82], [-11.843, 2.165, 21.772], [-8.861, 2.159, 21.74], [-5.832, 5.027, 21.728], [-2.746, 5.029, 21.777], [-11.851, 5.034, 21.758], [-8.89, 5.019, 21.686]]}}, {"contact_face": "(110)", "contact_strains_percent": [0.8, 0.5], "area_angstrom2": 68.5, "formula": "Al68In21P39", "electron_barrier_eV": 1.15, "hole_barrier_eV": 1.08, "interface_energy_J_per_m2": null, "k_mesh": [4, 4, 1], "largest_force_eV_per_angstrom": 0.065, "relaxation_settled": true, "thickest_mixed_layer_angstrom": 0.0, "contact_atoms": 50, "contact_atoms_over_3.6_angstrom_from_the_semiconductors": 26, "structure_from_the_learned_potential": {"lattice_angstrom": [[4.012, 5.692, 0.0], [-8.024, 5.692, 0.0], [0.336, 1.733, 39.058]], "species": ["Al", "Al", "Al", "Al", "Al", "Al", "Al", "Al", "Al", "Al", "Al", "Al", "Al", "Al", "In", "Al", "In", "In", "P", "Al", "P", "Al", "P", "P", "P", "P", "Al", "Al", "Al", "In", "In", "In", "P", "P", "P", "Al", "P", "Al", "P", "Al", "P", "In", "In", "In", "P", "P", "P", "Al", "P", "Al", "P", "Al", "P", "In", "In", "In", "P", "P", "P", "Al", "P", "Al", "P", "Al", "P", "In", "In", "In", "P", "P", "P", "Al", "P", "Al", "P", "Al", "P", "P", "P", "P", "In", "In", "In", "Al", "Al", "P", "Al", "P", "P", "Al", "P", "P", "P", "In", "In", "Al", "Al", "In", "Al", "Al", "Al", "Al", "Al", "Al", "Al", "Al", "Al", "Al", "Al", "Al", "Al", "Al", "Al", "Al", "Al", "Al", "Al", "Al", "Al", "Al", "Al", "Al", "Al", "Al", "Al", "Al", "Al", "Al"], "cartesian_positions_angstrom": [[2.667, 4.524, -17.054], [-6.597, 5.38, -17.01], [-1.344, 7.293, -16.98], [-2.644, 2.512, -16.923], [-4.065, 6.41, -16.954], [0.06, 3.62, -16.757], [-0.417, 1.127, -15.674], [-2.124, 4.939, -15.644], [-3.388, 8.784, -15.613], [-4.7, 3.946, -15.544], [-5.982, 7.881, -15.329], [-1.461, 7.261, -14.262], [2.749, 4.64, -14.283], [0.065, 4.858, -14.156], [1.387, 7.361, -14.133], [-6.68, 5.376, -14.118], [-3.942, 6.015, -13.586], [-5.997, 8.195, -12.309], [-3.855, 10.075, -12.122], [-1.95, 8.555, -12.0], [-0.068, 4.112, -11.895], [-2.066, 2.884, -11.828], [-4.007, 4.212, -11.678], [-2.012, 7.03, -10.135], [2.004, 6.953, -10.114], [-5.99, 6.975, -10.037], [-3.984, 11.371, -10.074], [-0.019, 5.666, -10.069], [-3.997, 5.692, -9.884], [-1.99, 2.802, -8.053], [-1.998, 8.523, -8.051], [-6.028, 8.555, -8.04], [-4.003, 10.091, -8.049], [-0.018, 4.406, -8.036], [-3.988, 4.361, -7.945], [-4.012, 5.692, -6.018], [-2.006, 6.986, -6.018], [-8.024, 5.692, -6.018], [-6.018, 6.986, -6.018], [-0.0, 5.692, -6.018], [2.006, 6.986, -6.018], [-2.006, 8.538, -4.012], [2.006, 2.846, -4.012], [-2.006, 2.846, -4.012], [-4.012, 4.398, -4.012], [-4.012, 10.09, -4.012], [0.0, 4.398, -4.012], [-4.012, 5.692, -2.006], [-2.006, 6.986, -2.006], [-8.024, 5.692, -2.006], [-6.018, 6.986, -2.006], [-0.0, 5.692, -2.006], [2.006, 6.986, -2.006], [-2.006, 8.538, -0.0], [2.006, 2.846, -0.0], [-2.006, 2.846, -0.0], [-4.012, 4.398, 0.0], [-4.012, 10.09, 0.0], [0.0, 4.398, 0.0], [-4.012, 5.692, 2.006], [-2.006, 6.986, 2.006], [-8.024, 5.692, 2.006], [-6.018, 6.986, 2.006], [-0.0, 5.692, 2.006], [2.006, 6.986, 2.006], [-2.006, 8.538, 4.012], [2.006, 2.846, 4.012], [-2.006, 2.846, 4.012], [-4.012, 4.398, 4.012], [-4.012, 10.09, 4.012], [0.0, 4.398, 4.012], [-4.012, 5.692, 6.018], [-2.006, 6.986, 6.018], [-8.024, 5.692, 6.018], [-6.018, 6.986, 6.018], [-0.0, 5.692, 6.018], [2.006, 6.986, 6.018], [-4.0, 10.072, 7.981], [-0.011, 4.383, 7.984], [-4.029, 4.401, 8.058], [-6.012, 8.534, 8.021], [-2.028, 2.847, 8.041], [-2.01, 8.499, 8.092], [-4.015, 11.374, 9.957], [-0.041, 5.711, 9.946], [1.988, 6.959, 10.04], [-3.993, 5.642, 10.112], [-6.001, 6.978, 10.053], [-2.032, 6.999, 10.169], [-6.001, 8.66, 11.712], [0.024, 4.215, 11.766], [-4.081, 10.006, 11.882], [-4.008, 4.27, 12.115], [-2.006, 2.632, 12.237], [-2.051, 8.354, 12.431], [3.191, 5.89, 13.602], [0.481, 5.233, 13.834], [-6.092, 7.022, 13.828], [-4.078, 5.168, 14.357], [-1.713, 6.774, 14.796], [1.087, 7.626, 15.014], [-0.321, 2.838, 15.134], [2.393, 3.835, 15.206], [-2.942, 10.407, 15.221], [-2.331, 4.392, 16.303], [-0.922, 9.006, 16.322], [-3.676, 7.992, 16.384], [0.314, 5.272, 16.532], [2.995, 6.219, 16.496], [-6.352, 7.136, 16.632], [2.356, 3.845, 17.931], [-1.661, 6.686, 17.789], [-0.333, 2.91, 17.89], [-2.987, 10.428, 17.907], [-4.314, 5.695, 17.837], [1.02, 7.67, 17.886], [-6.333, 7.142, 19.327], [-2.312, 4.323, 19.267], [3.029, 6.228, 19.26], [-3.659, 8.078, 19.272], [-0.997, 9.033, 19.226], [0.343, 5.284, 19.326], [-2.988, 10.461, 20.698], [0.99, 7.644, 20.732], [2.336, 3.861, 20.727], [-4.296, 5.694, 20.667], [-1.657, 6.665, 20.685], [-0.305, 2.927, 20.685]]}, "structure_relaxed_in_r2scan": {"lattice_angstrom": [[4.012, 5.692, 0.0], [-8.024, 5.692, 0.0], [0.25, 1.763, 38.994]], "species": ["Al", "Al", "Al", "Al", "Al", "Al", "Al", "Al", "Al", "Al", "Al", "Al", "Al", "Al", "In", "Al", "In", "In", "P", "Al", "P", "Al", "P", "P", "P", "P", "Al", "Al", "Al", "In", "In", "In", "P", "P", "P", "Al", "P", "Al", "P", "Al", "P", "In", "In", "In", "P", "P", "P", "Al", "P", "Al", "P", "Al", "P", "In", "In", "In", "P", "P", "P", "Al", "P", "Al", "P", "Al", "P", "In", "In", "In", "P", "P", "P", "Al", "P", "Al", "P", "Al", "P", "P", "P", "P", "In", "In", "In", "Al", "Al", "P", "Al", "P", "P", "Al", "P", "P", "P", "In", "In", "Al", "Al", "In", "Al", "Al", "Al", "Al", "Al", "Al", "Al", "Al", "Al", "Al", "Al", "Al", "Al", "Al", "Al", "Al", "Al", "Al", "Al", "Al", "Al", "Al", "Al", "Al", "Al", "Al", "Al", "Al", "Al", "Al"], "cartesian_positions_angstrom": [[2.724, 4.479, -17.012], [-6.58, 5.373, -16.978], [-1.322, 7.266, -16.958], [-2.617, 2.495, -16.962], [-4.028, 6.382, -16.924], [0.096, 3.621, -16.725], [-0.386, 1.145, -15.648], [-2.124, 4.888, -15.62], [-3.37, 8.755, -15.588], [-4.692, 3.881, -15.581], [-5.942, 7.851, -15.287], [-1.506, 7.198, -14.225], [2.743, 4.617, -14.272], [0.06, 4.868, -14.141], [1.36, 7.373, -14.178], [-6.686, 5.329, -14.138], [-3.974, 5.911, -13.638], [-6.05, 8.233, -12.315], [-3.852, 10.09, -12.114], [-1.967, 8.556, -11.98], [-0.111, 4.132, -11.889], [-2.089, 2.872, -11.838], [-4.026, 4.2, -11.662], [-2.028, 7.041, -10.126], [1.994, 6.954, -10.115], [-5.996, 6.991, -10.052], [-3.988, 11.383, -10.067], [-0.038, 5.676, -10.062], [-4.008, 5.698, -9.887], [-1.994, 2.799, -8.061], [-2.005, 8.529, -8.05], [-6.031, 8.557, -8.045], [-4.009, 10.097, -8.044], [-0.024, 4.408, -8.033], [-3.991, 4.364, -7.947], [-4.012, 5.692, -6.018], [-2.006, 6.986, -6.018], [-8.024, 5.692, -6.018], [-6.018, 6.986, -6.018], [0.0, 5.692, -6.018], [2.006, 6.986, -6.018], [-2.006, 8.538, -4.012], [2.006, 2.846, -4.012], [-2.006, 2.846, -4.012], [-4.012, 4.398, -4.012], [-4.012, 10.09, -4.012], [0.0, 4.398, -4.012], [-4.012, 5.692, -2.006], [-2.006, 6.986, -2.006], [-8.024, 5.692, -2.006], [-6.018, 6.986, -2.006], [0.0, 5.692, -2.006], [2.006, 6.986, -2.006], [-2.006, 8.538, 0.0], [2.006, 2.846, 0.0], [-2.006, 2.846, 0.0], [-4.012, 4.398, 0.0], [-4.012, 10.09, 0.0], [0.0, 4.398, 0.0], [-4.012, 5.692, 2.006], [-2.006, 6.986, 2.006], [-8.024, 5.692, 2.006], [-6.018, 6.986, 2.006], [0.0, 5.692, 2.006], [2.006, 6.986, 2.006], [-2.006, 8.538, 4.012], [2.006, 2.846, 4.012], [-2.006, 2.846, 4.012], [-4.012, 4.398, 4.012], [-4.012, 10.09, 4.012], [0.0, 4.398, 4.012], [-4.012, 5.692, 6.018], [-2.006, 6.986, 6.018], [-8.024, 5.692, 6.018], [-6.018, 6.986, 6.018], [0.0, 5.692, 6.018], [2.006, 6.986, 6.018], [-3.995, 10.067, 7.985], [-0.005, 4.378, 7.984], [-4.023, 4.397, 8.058], [-6.009, 8.531, 8.017], [-2.023, 2.841, 8.046], [-2.002, 8.494, 8.091], [-4.012, 11.361, 9.97], [-0.022, 5.694, 9.954], [1.999, 6.961, 10.05], [-3.996, 5.649, 10.107], [-6.003, 6.98, 10.038], [-2.017, 6.985, 10.161], [-5.984, 8.623, 11.713], [0.05, 4.193, 11.783], [-4.081, 10.003, 11.911], [-4.006, 4.293, 12.131], [-2.01, 2.648, 12.23], [-2.028, 8.345, 12.409], [3.236, 5.908, 13.64], [0.504, 5.282, 13.807], [-6.036, 7.012, 13.858], [-4.014, 5.159, 14.373], [-1.667, 6.782, 14.831], [1.15, 7.642, 14.995], [-0.283, 2.814, 15.137], [2.363, 3.834, 15.243], [-2.915, 10.393, 15.247], [-2.293, 4.368, 16.322], [-0.887, 9.022, 16.373], [-3.712, 7.996, 16.399], [0.327, 5.268, 16.514], [2.996, 6.225, 16.502], [-6.369, 7.153, 16.636], [2.348, 3.832, 17.943], [-1.664, 6.682, 17.763], [-0.355, 2.925, 17.858], [-2.995, 10.459, 17.914], [-4.32, 5.71, 17.8], [1.012, 7.658, 17.863], [-6.334, 7.146, 19.304], [-2.332, 4.328, 19.232], [2.992, 6.215, 19.26], [-3.666, 8.076, 19.251], [-1.012, 9.023, 19.213], [0.311, 5.265, 19.324], [-3.034, 10.461, 20.693], [0.952, 7.629, 20.684], [2.287, 3.881, 20.74], [-4.339, 5.704, 20.639], [-1.7, 6.679, 20.674], [-0.31, 2.918, 20.661]]}}, {"contact_face": "(100)", "contact_strains_percent": [0.8, -5.3], "area_angstrom2": 45.7, "formula": "Al52In14P28", "electron_barrier_eV": 1.06, "hole_barrier_eV": 1.17, "interface_energy_J_per_m2": null, "rough_electron_barriers_at_the_semiconductors_upper_and_lower_faces_from_the_field_in_its_middle_eV": [1.12, 1.01], "k_mesh": [6, 4, 1], "largest_force_eV_per_angstrom": 0.055, "relaxation_settled": true, "thickest_mixed_layer_angstrom": 0.0, "contact_atoms": 38, "contact_atoms_over_3.6_angstrom_from_the_semiconductors": 22, "structure_from_the_learned_potential": {"lattice_angstrom": [[0.0, 5.692, 0.0], [-8.024, 0.0, 0.0], [3.076, -2.741, 42.66]], "species": ["Al", "Al", "Al", "Al", "Al", "Al", "Al", "Al", "Al", "In", "P", "P", "Al", "Al", "In", "In", "P", "P", "P", "P", "Al", "Al", "In", "In", "P", "P", "Al", "P", "Al", "P", "In", "In", "P", "P", "Al", "P", "Al", "P", "In", "In", "P", "P", "Al", "P", "Al", "P", "In", "In", "P", "P", "Al", "P", "Al", "P", "P", "P", "In", "In", "Al", "Al", "P", "P", "P", "P", "Al", "Al", "In", "Al", "Al", "Al", "Al", "Al", "Al", "Al", "Al", "Al", "Al", "Al", "Al", "Al", "Al", "Al", "Al", "Al", "Al", "Al", "Al", "Al", "Al", "Al", "Al", "Al", "Al", "Al"], "cartesian_positions_angstrom": [[-6.321, 3.043, -18.339], [-3.649, 3.146, -18.352], [-0.991, 3.059, -18.304], [-3.639, 5.93, -18.313], [-0.972, 5.926, -18.262], [-6.32, 5.909, -18.25], [-2.391, 1.731, -16.422], [-5.166, 1.746, -16.308], [-4.727, 4.489, -16.306], [-7.716, 4.258, -16.174], [-2.008, 1.229, -14.135], [-6.004, 1.337, -14.091], [-4.057, 5.602, -14.014], [-7.983, 5.698, -13.935], [-2.003, 2.832, -12.112], [-5.995, 2.864, -12.061], [-3.989, 4.378, -11.99], [-8.018, 4.38, -11.981], [-1.996, 1.297, -10.071], [-6.011, 1.286, -10.06], [-4.0, 5.693, -10.006], [-8.02, 5.69, -9.993], [-6.012, 2.836, -8.032], [-2.003, 2.84, -8.033], [-4.007, 4.393, -8.02], [0.005, 4.389, -8.013], [-4.012, 0.0, -6.018], [-6.018, 1.294, -6.018], [-8.024, 0.0, -6.018], [-2.006, 1.294, -6.018], [-6.018, 2.846, -4.012], [-2.006, 2.846, -4.012], [-4.012, 4.398, -4.012], [-8.024, 4.398, -4.012], [-4.012, 0.0, -2.006], [-6.018, 1.294, -2.006], [-8.024, 0.0, -2.006], [-2.006, 1.294, -2.006], [-6.018, 2.846, -0.0], [-2.006, 2.846, -0.0], [-4.012, 4.398, 0.0], [-8.024, 4.398, 0.0], [-4.012, 0.0, 2.006], [-6.018, 1.294, 2.006], [-8.024, 0.0, 2.006], [-2.006, 1.294, 2.006], [-6.018, 2.846, 4.012], [-2.006, 2.846, 4.012], [-4.012, 4.398, 4.012], [-8.024, 4.398, 4.012], [-4.012, 0.0, 6.018], [-6.018, 1.294, 6.018], [-8.024, 0.0, 6.018], [-2.006, 1.294, 6.018], [-4.004, 4.373, 7.981], [-0.014, 4.401, 8.03], [-6.03, 2.842, 8.04], [-2.002, 2.811, 8.063], [-4.019, 5.631, 9.986], [-8.029, 5.692, 10.045], [-6.01, 1.276, 10.067], [-2.028, 1.297, 10.14], [-4.058, 4.154, 11.848], [-8.004, 4.143, 11.864], [-6.007, 2.748, 11.911], [-2.029, 2.848, 11.956], [-4.509, 0.449, 13.547], [-7.404, 4.674, 14.14], [-7.101, 1.745, 14.186], [-1.922, 1.719, 14.291], [-5.892, 3.216, 16.093], [-0.589, 3.238, 16.132], [-0.596, 0.328, 16.157], [-3.259, 3.195, 16.171], [-5.922, 0.316, 16.168], [-3.266, 0.299, 16.173], [-4.602, 1.746, 18.187], [-1.932, 1.776, 18.217], [-7.274, 1.783, 18.165], [-4.583, 4.59, 18.254], [-1.906, 4.616, 18.196], [-7.249, 4.608, 18.188], [-3.247, 0.346, 20.252], [-0.568, 0.348, 20.249], [-5.922, 0.34, 20.273], [-3.253, 3.191, 20.273], [-0.576, 3.186, 20.242], [-5.931, 3.175, 20.253], [-1.909, 4.598, 22.317], [-7.256, 4.601, 22.278], [-4.589, 4.597, 22.351], [-1.919, 1.773, 22.29], [-7.257, 1.771, 22.333], [-4.591, 1.763, 22.292]]}, "structure_relaxed_in_r2scan": {"lattice_angstrom": [[0.0, 5.692, 0.0], [-8.024, 0.0, 0.0], [3.162, -2.649, 42.726]], "species": ["Al", "Al", "Al", "Al", "Al", "Al", "Al", "Al", "Al", "In", "P", "P", "Al", "Al", "In", "In", "P", "P", "P", "P", "Al", "Al", "In", "In", "P", "P", "Al", "P", "Al", "P", "In", "In", "P", "P", "Al", "P", "Al", "P", "In", "In", "P", "P", "Al", "P", "Al", "P", "In", "In", "P", "P", "Al", "P", "Al", "P", "P", "P", "In", "In", "Al", "Al", "P", "P", "P", "P", "Al", "Al", "In", "Al", "Al", "Al", "Al", "Al", "Al", "Al", "Al", "Al", "Al", "Al", "Al", "Al", "Al", "Al", "Al", "Al", "Al", "Al", "Al", "Al", "Al", "Al", "Al", "Al", "Al", "Al"], "cartesian_positions_angstrom": [[-6.352, 3.039, -18.318], [-3.677, 3.141, -18.322], [-1.013, 3.047, -18.344], [-3.659, 5.909, -18.303], [-1.003, 5.93, -18.312], [-6.352, 5.921, -18.265], [-2.351, 1.759, -16.408], [-5.192, 1.712, -16.33], [-4.769, 4.492, -16.309], [-7.766, 4.277, -16.205], [-2.012, 1.201, -14.133], [-5.976, 1.337, -14.087], [-4.063, 5.588, -13.988], [-7.961, 5.678, -13.951], [-1.993, 2.815, -12.128], [-5.994, 2.864, -12.062], [-3.979, 4.362, -11.978], [-8.017, 4.378, -11.986], [-1.992, 1.301, -10.07], [-6.01, 1.284, -10.062], [-3.993, 5.692, -10.008], [-8.02, 5.685, -10.001], [-6.011, 2.832, -8.04], [-2.002, 2.837, -8.04], [-4.006, 4.39, -8.015], [0.006, 4.385, -8.01], [-4.012, 0.0, -6.018], [-6.018, 1.294, -6.018], [-8.024, 0.0, -6.018], [-2.006, 1.294, -6.018], [-6.018, 2.846, -4.012], [-2.006, 2.846, -4.012], [-4.012, 4.398, -4.012], [-8.024, 4.398, -4.012], [-4.012, 0.0, -2.006], [-6.018, 1.294, -2.006], [-8.024, 0.0, -2.006], [-2.006, 1.294, -2.006], [-6.018, 2.846, 0.0], [-2.006, 2.846, 0.0], [-4.012, 4.398, 0.0], [-8.024, 4.398, 0.0], [-4.012, 0.0, 2.006], [-6.018, 1.294, 2.006], [-8.024, 0.0, 2.006], [-2.006, 1.294, 2.006], [-6.018, 2.846, 4.012], [-2.006, 2.846, 4.012], [-4.012, 4.398, 4.012], [-8.024, 4.398, 4.012], [-4.012, 0.0, 6.018], [-6.018, 1.294, 6.018], [-8.024, 0.0, 6.018], [-2.006, 1.294, 6.018], [-4.042, 4.375, 7.992], [-0.041, 4.368, 7.998], [-6.05, 2.825, 8.048], [-2.046, 2.812, 8.052], [-4.08, 5.634, 10.003], [-8.095, 5.665, 9.991], [-6.085, 1.248, 10.062], [-2.077, 1.274, 10.093], [-4.138, 4.005, 11.754], [-8.117, 4.178, 11.831], [-6.203, 2.727, 11.881], [-2.062, 2.766, 11.931], [-4.43, -0.721, 14.074], [-7.439, 4.69, 14.1], [-7.022, 1.772, 14.222], [-1.875, 1.738, 14.29], [-5.859, 3.267, 16.145], [-0.526, 3.269, 16.132], [-0.524, 0.36, 16.144], [-3.187, 3.24, 16.206], [-5.878, 0.481, 16.247], [-3.178, 0.44, 16.243], [-4.53, 1.847, 18.252], [-1.853, 1.837, 18.3], [-7.202, 1.851, 18.3], [-4.539, 4.694, 18.295], [-1.85, 4.684, 18.227], [-7.199, 4.68, 18.243], [-3.194, 0.419, 20.283], [-0.524, 0.405, 20.289], [-5.861, 0.412, 20.317], [-3.199, 3.276, 20.29], [-0.527, 3.272, 20.296], [-5.865, 3.271, 20.313], [-1.871, 4.677, 22.314], [-7.205, 4.695, 22.298], [-4.535, 4.685, 22.396], [-1.88, 1.836, 22.322], [-7.216, 1.843, 22.342], [-4.523, 1.839, 22.305]]}}], "notes_on_the_results": {"why_null": "Values of interface_energy_J_per_m2 and interface_energy_with_no_reservoir_J_per_m2 that aren't known to be sound are left out."}, "run_times": ["structure search with the learned potential PET-MAD, 6 runs (85 to 191 atoms): 376 to 709 s each on 16 vCPUs (AMD EPYC, Intel Xeon).", "r²SCAN relaxation of a contact's cell in our DFT code, 4 runs (85 to 132 atoms): 19 to 46 s each on 16 vCPUs (AMD EPYC).", "r²SCAN single point of a contact's cell in our DFT code, 4 runs (85 to 132 atoms): 22 to 135 s each on 16 vCPUs (AMD EPYC, Intel Xeon).", "r²SCAN single point of the bulk semiconductor in our DFT code (4 atoms): 7 s on 16 vCPUs (Intel Xeon).", "r²SCAN single points of the bulk references in our DFT code, 3 runs (1 to 4 atoms): 6 to 11 s each on 8 vCPUs (AMD EPYC, Intel Xeon).", "r²SCAN single points of the bulk references in our DFT code (1 atoms): 5 s on 16 vCPUs (AMD EPYC)."]}